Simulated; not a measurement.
{"fragment": "CH2CH2OH", "formula": "C2H5O", "covered_by": "O*, 10 in the cell, or 9.8 a nm²", "face": "Ru(0001)", "about": "Part of a network of reactions for the thermal atomic layer deposition of Ru on itself. The slab was cut from the crystal at rev-vdW-DF2's lattice (a = 2.711, c = 4.276 Å), and is 6.4 Å thick, with its lowest 50% of atoms held. In rev-vdW-DF2's tests of this slab with Cl, CO and an adatom, a finer k-mesh than the energies' moved an energy of adsorption by up to 0.01 eV (0.5%), a wider cell (where the site was the same) by 0.01 eV (0.6%), and more held layers by 0.07 eV (3.3%), where the percentages are of those energies' mean size.", "method": "Plane-wave PAW DFT in our DFT code. rev-vdW-DF2 made the structures and vibrations, from starts that learned potentials proposed, and r²SCAN+rVV10, optB88-vdW and RPBE are single points on those structures. optB88-vdW is close kin to rev-vdW-DF2, so their agreement shows little. RPBE has no dispersion, so it binds large fragments too weakly, to the slab and to each other. A star marks what is adsorbed. Energies are electronic, with no zero-point energy unless they say so. PET-MAD ran with D3 dispersion. The slab is Ru64, with its lowest 32 atoms held, in a cell of 1.02 nm² by 25 Å, with a dipole correction. Its k-mesh is 2×2 shifted for structures and 3×3 shifted for energies, which are extrapolated from a Gaussian smearing of 0.2 eV. Each energy had a search for lower electronic states. rev-vdW-DF2's also tested for a magnet, and the other methods have spin only where it found one. In a bond or a structure the slab's atoms are marked (s) and the layer's (l), and z is from the slab's highest atom under the layer alone. Atoms count as bonded within 1.22 times the sum of their covalent radii plus 0.1 Å, and hollows of different stacking aren't told apart. Wavenumbers are with the slab held still, so by the reduced mass the stretch of a bond to one of its atoms is too low, by up to about half where that atom is much the lighter. The layer is held still too, so the stretch of a heavy atom's bond to one of its light atoms can be several times too low. The layer's copies are spectators, and whatever the equation names is added to them. Every structure has that same count, which stay whole on the slab but are arranged anew, and its energy is taken against the layer alone, as its own search arranged it, which needn't be the lowest way. What is added can squeeze the spectators into the rest of a small cell, which can cost more than on a wide face at this coverage. Only a metal atom that is added, bare or in a complex, may bond to spectators, and not if one of its ligands is their like. Any other bond to one counts as another species, and so as another step. Whether such a layer would form, or last at a process's temperature, isn't tested here.", "the_layer_alone_in_rev-vdW-DF2": {"copies_by_their_bonds": {"O to 3 Ru": 10}}, "known_errors": ["Against 9 binding energies of H, O and small molecules on Ru, Rh and Ir, derived from measurements, the mean absolute error was 0.33 eV (29% of the mean size) in rev-vdW-DF2, 0.49 (43%) in r²SCAN+rVV10, 0.33 (29%) in optB88-vdW and 0.29 (25%) in RPBE. In rev-vdW-DF2, all of them were too strong. RPBE's error is mostly that of NH₃ and two alkanes, which it binds too weakly or not at all. In rev-vdW-DF2, 7 differences between them of over 0.2 eV (0.61 on average) were 25% off, and 100% had the right sign. So rev-vdW-DF2 missed our pass mark (0.2 eV and 25%, with differences under 50% off and 85% right in sign). Trends between faces are barely tested. No measured case had a halogen, a precursor or a large ligand, or was on Mo or a compound.", "That check is of clean faces. Among spectators only two values were checked, water's binding among O on Ru and CO's barrier to burning among O on Rh (with 0.44 of a layer, against the measured 0.5), and the mean absolute error was 0.18 eV (20% of the mean size) in rev-vdW-DF2, 0.33 (37%) in r²SCAN+rVV10, 0.18 (21%) in optB88-vdW and 0.27 (30%) in RPBE. These are too few for a pass.", "A lower arrangement may exist. A fragment that is no step's reactant has seldom had such a start.", "Of 161 random states and tops on covered faces, a search twice as long from another seed found one lower by over 0.1 eV for 29 (18%), by 1.12 eV at most, and only a higher one for 25. It found one for 1 of the 2 that had none.", "In 14 random cases with no spin in the narrower cells, VASP's r²SCAN+rVV10 gave the saddles' heights over their two ends within 0.008 eV of this program's on average (1.0% of their mean size), and 0.04 eV at worst."], "search": "The learned potential PET-MAD relaxed 72 starts, and then 32 changes to the lowest. Some were set aside, as it bonded to a spectator (6 starts); it broke up (4 starts). Another learned potential relaxed the lowest again. DFT relaxed 5 of the proposed structures.", "reaction": "2 CH4(g) + H2O(g) → CH2CH2OH* + 2.5 H2(g)", "its_energy_eV": {"covered": {"rev-vdW-DF2": 1.34, "r²SCAN+rVV10": 1.3, "optB88-vdW": 1.29, "RPBE": 2.8, "range": "1.51 eV, 90% of their mean size (0.05 eV without RPBE)", "signs": "agree"}, "clean": {"rev-vdW-DF2": 1.19, "r²SCAN+rVV10": 1.17, "optB88-vdW": 1.22, "RPBE": 2.5}}, "rise_from_the_clean_face_eV": {"rev-vdW-DF2": 0.15, "r²SCAN+rVV10": 0.13, "optB88-vdW": 0.07, "RPBE": 0.3, "range": "0.23 eV, 142% of their mean size (0.08 eV without RPBE)", "signs": "agree"}, "in_rev-vdW-DF2": {"bonded": "C to 1 Ru; O to 1 Ru", "bonded_on_the_clean_face": "C to 2 Ru; H to 1 Ru; O to 1 Ru", "bonds_to_the_slab_Å": {"C1–Ru(s)": [2.17], "O7–Ru(s)": [2.17]}, "own_bonds_Å": {"C1–H2": 1.1, "C1–H3": 1.1, "C1–C4": 1.5, "C4–H5": 1.1, "C4–H6": 1.1, "C4–O7": 1.48, "O7–H8": 0.98}, "bader_charge_e": -0.06, "bader_charges_e": {"C1": -0.18, "H2": 0.04, "H3": 0.04, "C4": 0.4, "H5": 0.03, "H6": 0.05, "O7": -1.03, "H8": 0.59}, "work_function_eV": {"the_layer_alone": 6.38, "with_it": 5.54}, "wavenumbers_cm-1": "122 137 172 245 300 385 453 568 674 825 928 1010 1059 1137 1203 1247 1363 1390 1446 2920 2952 2989 3011 3561", "to_the_nearest_spectators_Å": ["H6–O(l) 2.30", "H3–O(l) 2.31", "H8–O(l) 2.44"], "structure_Å": "C1 0.00 0.00 2.05; H2 0.93 -0.48 2.41; H3 -0.85 -0.64 2.34; C4 -0.11 1.35 2.70; H5 -0.42 1.27 3.75; H6 0.83 1.92 2.64; O7 -1.17 2.15 2.04; H8 -1.16 3.06 2.40; Ru(s) 0.11 -0.10 -0.11; Ru(s) -1.24 2.20 -0.13; O(l) 1.46 3.71 1.32; O(l) -2.55 -1.67 1.16; O(l) -1.20 5.18 1.19"}, "run_times": ["a search for a fragment's layers with the learned potential PET-MAD (82 atoms): 707 s on 16 vCPUs (AMD EPYC).", "anneals by molecular dynamics, and relaxations with a learned potential, and not DFT (74 atoms): 107 s on one shared H100.", "relaxations with a learned potential, and not DFT, 2 runs (74 to 82 atoms): 1 to 2 s each on one shared H100.", "rev-vdW-DF2 relaxation of a slab in our DFT code, 9 runs (74 to 82 atoms): 36 to 282 s each on 16 vCPUs (AMD EPYC, Intel Xeon).", "rev-vdW-DF2 single point on a slab in our DFT code, with a search for lower electronic states, 4 runs (74 to 82 atoms): 19 to 259 s each on 16 vCPUs (AMD EPYC).", "a search for a fragment's poses with the learned potential PET-MAD (72 atoms): 469 s on 16 vCPUs (AMD EPYC).", "a search for a fragment's poses among spectators with the learned potential PET-MAD (82 atoms): 173 s on 16 vCPUs (AMD EPYC).", "r²SCAN+rVV10 single point on a slab in our DFT code, with a search for lower electronic states, 2 runs (74 to 82 atoms): 116 to 365 s each on 16 vCPUs (AMD EPYC, Intel Xeon).", "optB88-vdW single point on a slab in our DFT code, with a search for lower electronic states, 2 runs (74 to 82 atoms): 38 to 60 s each on 16 vCPUs (AMD EPYC).", "RPBE single point on a slab in our DFT code, with a search for lower electronic states, 2 runs (74 to 82 atoms): 33 to 58 s each on 16 vCPUs (AMD EPYC).", "rev-vdW-DF2 force constants of an adsorbate by finite differences in our DFT code, 2 runs (82 atoms): 417 to 1,505 s each on 16 vCPUs (AMD EPYC, Intel Xeon)."]}